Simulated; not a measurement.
{"formula": "Ag2MnAlS4", "space_group": "I-4", "property": "band gap", "method": {"name": "HSE06, without phonons or spin–orbit coupling", "program": "dft", "known_error": "In our tests HSE06 and r²SCAN disagreed on which magnets are half-metals, as on Co₂MnSi and Co₂FeSi, and we have no test of one spin's gap against measurement."}, "notes": ["HSE06 exaggerates a metal's splitting of the spins, and can make a half-metal of one that really has no such gap, or no moments.", "The calculation keeps the crystal's symmetry, so it could miss a gap that needs orbitals or charges to order, or atoms to pair.", "The remaining notes are on the crystal's structure and ground state.", "Without a U, r²SCAN can turn an insulating sulfide or selenide with moments into a metal, as r²SCAN did GaV₄S₈ in our tests, though most such metals had no gap in HSE06 either.", "r²SCAN can give a metal moments that are too large, or that the real one lacks, and can choose the wrong order."], "caution": "The crystal's structure or ground state is in some doubt; see the notes after the results.", "values": {"band_gap_eV": 0.0, "gap_of_one_spin_eV": 3.7}, "structure": {"cell": {"a": 5.644, "c": 10.812}, "sites": [["Ag", "2a", 0, 0, 0], ["Ag", "2c", 0, 0.5, 0.25], ["Mn", "2b", 0, 0, 0.5], ["Al", "2d", 0, 0.5, 0.75], ["S", "8g", 0.2157, 0.2568, 0.6285]], "relaxed_in": "r²SCAN", "starting_structure": "a calculated one from the Alexandria database"}, "ground_state": {"method": "r²SCAN", "program": "dft", "energy_above_hull_meV_per_atom": 47, "band_gap_eV": 0.0, "magnetic_order": "ferromagnetic"}, "notes_on_the_results": {"notes": ["It is a half-metal in HSE06: the minority spin has a gap of 3.70 eV, with the Fermi level about 0.7 eV above the gap's lower edge.", "In r²SCAN it is a half-metal too.", "The remaining notes are on the crystal's structure and ground state.", "The Mn ions lie on a symmetry axis and, by a rough count from the net moment, may have their d level partly filled. Uniform strains that split it led to no clearly lower state, but no run started from a Jahn–Teller distortion that alternates from ion to ion. So r²SCAN could have missed a gap that needs such a distortion, or an order of the orbitals or charges."]}, "run_times": {"this_property": ["HSE06 single point with band energies, 2 runs (8 atoms, 5×5×5 k-mesh, bands at 7 k-points, spin-polarised): 54 to 58 s each on 16 vCPUs (AMD EPYC).", "PBEsol+U single point, 2 runs (8 atoms, 16 k-points, spin-polarised): 5 s each on 4 vCPUs (AMD EPYC).", "PBEsol+U search for the lowest filling of the orbitals (8 atoms, 16 k-points, spin-polarised, light settings): 3 s on 4 vCPUs (AMD EPYC).", "Together these used 31 vCPU-minutes."]}}